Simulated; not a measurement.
{"formula": "CsRb2Np3S8", "space_group": "R3m", "property": "effective masses", "method": {"name": "r²SCAN+rVV10 without spin–orbit coupling or phonons, as the bare bands' conductivity masses, averaged over each edge's carriers at 300 K", "program": "The DFT code and BoltzTraP2 26.3.1"}, "notes": ["A carrier's mass is the harmonic mean over directions.", "The distance to the next band is the least at one k-point, among the states within 0.1 eV of the edge.", "The masses are averaged over magnetic domains.", "A density-of-states mass is that of one band with both spins which would hold as many carriers.", "The moments are held in their order, which a real crystal may have lost at 300 K. Another order, even of nearly the same energy, can halve or double a heavy mass.", "Values are capped at 50 mₑ. A heavier mass is only rough, and the interpolation's noise can make it far too light.", "In reality an actinide's 5f bands are much changed by spin–orbit coupling and by correlation, which are left out, so the figures for any edge that is made of them are only a rough guide.", "The remaining notes are on the crystal's structure and ground state.", "A partly filled 5f shell has several states in r²SCAN, and a calculation can end in one that is up to 0.1 eV per atom above the lowest, with another gap and another ranking of the magnetic orders.", "The ground state's moments on neptunium are the spins alone, without the orbital moments that spin–orbit coupling brings. The real moments on neptunium, and their order, may be quite different, or they may vanish.", "r²SCAN puts the filled 5f levels of neptunium too high and the empty ones too low, so the real gap may be much wider than r²SCAN's.", "r²SCAN+rVV10 can choose the wrong magnetic order, or give one to a crystal that really has none."], "caution": "Some of these results are doubtful; see the notes after them.", "structure": {"cell": {"a": 8.191, "c": 23.92}, "sites": [["Cs", "3a", 0, 0, 0], ["Rb", "3a", 0, 0, 0.2718], ["Rb", "3a", 0, 0, 0.638], ["Np", "9b", 0.1662, 0.8338, 0.4712], ["S", "3a", 0, 0, 0.4106], ["S", "3a", 0, 0, 0.8623], ["S", "9b", 0.1481, 0.8519, 0.7468], ["S", "9b", 0.1842, 0.8158, 0.1965]], "relaxed_in": "r²SCAN+rVV10", "starting_structure": "a calculated one from the Alexandria database"}, "values": {"electron_mass_mₑ": 6.0, "electron_masses_by_direction_mₑ": {"in the ab plane": 4.0, "along c": "over 50"}, "electron_density_of_states_mass_mₑ": 4.3, "effective_density_of_conduction_states_at_300_K_per_cm3": 2.2e+20, "distance_to_the_next_conduction_band_of_its_spin_eV": 0.06, "distance_to_the_conduction_bottom_of_the_other_spin_eV": 0.05, "hole_mass_mₑ": 15, "hole_masses_by_direction_mₑ": {"in the ab plane": 13, "along c": 23}, "hole_density_of_states_mass_mₑ": 5.1, "effective_density_of_valence_states_at_300_K_per_cm3": 2.9e+20, "distance_to_the_next_valence_band_of_its_spin_eV": 0.03, "distance_to_the_valence_top_of_the_other_spin_eV": 0.12}, "ground_state": {"method": "r²SCAN+rVV10", "program": "dft", "energy_above_hull_meV_per_atom": 108, "magnetic_order": "ferrimagnetic"}, "notes_on_the_results": {"notes": ["Electrons: 4.03 mₑ in the ab plane and 380 along c, with a harmonic mean of 6.01. Their density-of-states mass, that of one band with both spins which would hold as many carriers as all their valleys do, is 4.31 mₑ. At the edge's own wavevector, the next band of its spin lies 0.24 eV higher. Among the states within 0.1 eV of the edge, that vertical distance falls to about 0.06 eV. The other spin's edge lies about 0.05 eV higher.", "HSE06 puts a band edge in another valley, so the masses may differ from these.", "The gap of these bands, 0.65 eV, is well under HSE06's, 1.46, so their edges may be other states than the real ones, or have other shapes.", "The magnetic cell is twice as large as the crystal's primitive cell. That folds the bands, so the next band can be the same one, brought from another wavevector.", "The remaining notes are on the crystal's structure and ground state.", "In its magnetic order, a distortion shifts atoms by up to 0.08 Å, which is averaged out in the structure that is given."], "on_the_method": {"known_error": "We have no test on magnets or on bands as narrow as its electrons' and holes', whose masses depend strongly on the functional, and whose real carriers often hop as small polarons."}}, "run_times": {"this_property": ["r²SCAN+rVV10 single point with band energies, 5 runs (28 atoms, 48 k-points, spin-polarised): from 20 min (bands at 36 k-points) to 40 min (bands at 217 k-points) on 32 vCPUs (Intel Xeon), summing to 2.6 h.", "BoltzTraP2, band interpolation and Boltzmann transport (28 atoms, 21 bands, 476 irreducible k-points): 5 s on 4 vCPUs (Intel Xeon).", "Together these used 83 vCPU-hours."]}}